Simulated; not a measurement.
{"fragment": "Mo(N(CH3)2)4", "formula": "MoC8H24N4", "covered_by": "B*, 42 in the cell, or 24.0 a nm²", "face": "Mo(110)", "about": "Part of a network of reactions for the thermal atomic layer deposition of Mo on itself. The slab was cut from the crystal at rev-vdW-DF2's lattice (a = 3.149 Å), and is 6.7 Å thick, with its lowest 50% of atoms held. In rev-vdW-DF2's tests of this slab with Cl, CO and an adatom, a finer k-mesh than the energies' moved an energy of adsorption by up to 0.03 eV (1.5%), a wider cell (where the site was the same) by 0.02 eV (0.8%), and more held layers by 0.02 eV (0.9%), where the percentages are of those energies' mean size. ", "method": "Plane-wave PAW DFT in our DFT code. rev-vdW-DF2 made the structures and vibrations, from starts that learned potentials proposed, and r²SCAN+rVV10, optB88-vdW and RPBE are single points on those structures. optB88-vdW is close kin to rev-vdW-DF2, so their agreement shows little. RPBE has no dispersion, so it binds large fragments too weakly, to the slab and to each other. A star marks what is adsorbed. Energies are electronic, with no zero-point energy unless they say so. PET-MAD ran with D3 dispersion. The slab is Mo100, with its lowest 50 atoms held, in a cell of 1.75 nm² by 27.5 Å, with a dipole correction. Its k-mesh is 2×2 shifted for structures and 3×3 for energies, which are extrapolated from a Gaussian smearing of 0.2 eV. Each energy had a search for lower electronic states. rev-vdW-DF2's also tested for a magnet, and the other methods have spin only where it found one. In a bond or a structure the slab's atoms are marked (s) and the layer's (l), and z is from the slab's highest atom under the layer alone. Atoms count as bonded within 1.22 times the sum of their covalent radii plus 0.1 Å, and hollows of different stacking aren't told apart. Wavenumbers are with the slab held still, so by the reduced mass the stretch of a bond to one of its atoms is too low, by up to about half where that atom is much the lighter. The layer is held still too, so the stretch of a heavy atom's bond to one of its light atoms can be several times too low. The layer serves as the surface. Its atoms stay near their places in the lowest arrangement found in which all touch the slab, and none of the slab's moves by over about 1.8 Å. Each energy is taken against that layer alone. Whatever the equation names is added to the whole layer. Whether such a layer would form, or last at a process's temperature, isn't tested here.", "the_layer_alone_in_rev-vdW-DF2": {"copies_by_their_bonds": {"B to 3 Mo": 34, "B to 4 Mo": 5, "B to 1 Mo": 3}, "contacts_of_bonding_length_between_copies": {"B–B": 69}}, "known_errors": ["Against 9 binding energies of H, O and small molecules on Ru, Rh and Ir, derived from measurements, the mean absolute error was 0.33 eV (29% of the mean size) in rev-vdW-DF2, 0.49 (43%) in r²SCAN+rVV10, 0.33 (29%) in optB88-vdW and 0.29 (25%) in RPBE. In rev-vdW-DF2, all of them were too strong. RPBE's error is mostly that of NH₃ and two alkanes, which it binds too weakly or not at all. In rev-vdW-DF2, 7 differences between them of over 0.2 eV (0.61 on average) were 25% off, and 100% had the right sign. So rev-vdW-DF2 missed our pass mark (0.2 eV and 25%, with differences under 50% off and 85% right in sign). Trends between faces are barely tested. No measured case had a halogen, a precursor or a large ligand, or was on Mo or a compound.", "In all 26 whole reactions that were checked against tabulated enthalpies (of metal halides, carbonyls and RuO₄), all four methods put the way from the gaseous precursor to the film too far uphill, by a mean 1.6 to 1.9 eV a molecule (47% to 57% of the mean size). Their spread doesn't show this error, and how it's shared among the steps is unknown.", "That check is of clean faces. Among spectators only two values were checked, water's binding among O on Ru and CO's barrier to burning among O on Rh (with 0.44 of a layer, against the measured 0.5), and the mean absolute error was 0.18 eV (20% of the mean size) in rev-vdW-DF2, 0.33 (37%) in r²SCAN+rVV10, 0.18 (21%) in optB88-vdW and 0.27 (30%) in RPBE. These are too few for a pass.", "A lower arrangement may exist. A fragment that is no step's reactant has seldom had such a start.", "Of 161 random states and tops on covered faces, a search twice as long from another seed found one lower by over 0.1 eV for 29 (18%), by 1.12 eV at most, and only a higher one for 25. It found one for 1 of the 2 that had none.", "In 14 random cases with no spin in the narrower cells, VASP's r²SCAN+rVV10 gave the saddles' heights over their two ends within 0.008 eV of this program's on average (1.0% of their mean size), and 0.04 eV at worst."], "search": "The learned potential PET-MAD relaxed 112 starts, and then 96 changes to the lowest. The starts brought the free molecule down onto the layer, and as that could bond its centre to the surface, 72 more were docked. Another learned potential relaxed the lowest again, with more starts. DFT relaxed 4 of the proposed structures.", "reaction": "Mo(N(CH3)2)4(g) → Mo(N(CH3)2)4*", "its_energy_eV": {"covered": {"rev-vdW-DF2": -4.36, "r²SCAN+rVV10": -4.43, "optB88-vdW": -4.28, "RPBE": -0.98, "range": "3.45 eV, 98% of their mean size (0.15 eV without RPBE)", "signs": "agree"}}, "in_rev-vdW-DF2": {"bonded": "Mo to 6 B; N to 1 B (×2)", "bonds_to_the_slab_Å": {"Mo1–B(l)": [2.26, 2.35, 2.44, 2.46, 2.46, 2.48], "N15–B(l)": [1.53], "N24–B(l)": [1.55]}, "own_bonds_Å": {"Mo1–N6": 2.02, "C2–N6": 1.46, "N6–C7": 1.46, "Mo1–N15": 2.27, "C11–N15": 1.47, "N15–C16": 1.47, "Mo1–N24": 2.29, "C20–N24": 1.47, "N24–C25": 1.48, "Mo1–N33": 2.03, "C29–N33": 1.46, "N33–C34": 1.46}, "bader_charge_e": -0.16, "bader_charges_e": {"Mo1": 1.68, "C2": 0.33, "N6": -1.0, "C7": 0.32, "C11": 0.29, "N15": -1.3, "C16": 0.32, "C20": 0.31, "N24": -1.31, "C25": 0.3, "C29": 0.33, "N33": -1.02, "C34": 0.34}, "work_function_eV": {"the_layer_alone": 5.47, "with_it": 4.12}, "structure_Å": "Mo1 0.00 0.00 3.33; C2 1.43 -0.64 5.98; H3 1.65 0.16 6.71; H4 0.42 -1.03 6.17; H5 2.16 -1.45 6.17; N6 1.56 -0.13 4.62; C7 2.97 0.14 4.38; H8 3.57 -0.78 4.53; H9 3.36 0.89 5.10; H10 3.15 0.51 3.37; C11 1.06 -2.97 4.08; H12 1.01 -3.06 5.17; H13 1.08 -3.98 3.65; H14 1.98 -2.45 3.78; N15 -0.12 -2.25 3.58; C16 -1.32 -2.84 4.22; H17 -1.29 -3.94 4.10; H18 -2.23 -2.46 3.75; H19 -1.32 -2.59 5.29; C20 1.28 2.80 4.03; H21 1.27 2.48 5.09; H22 2.20 2.46 3.55; H23 1.27 3.91 4.02; N24 0.09 2.28 3.35; C25 -1.09 3.02 3.85; H26 -2.02 2.48 3.62; H27 -1.01 3.15 4.93; H28 -1.14 4.02 3.39; C29 -2.82 -0.11 4.62; H30 -3.04 -0.57 3.65; H31 -3.14 -0.81 5.43; H32 -3.46 0.79 4.71; N33 -1.42 0.26 4.75; C34 -1.25 0.91 6.04; H35 -2.00 1.70 6.20; H36 -0.25 1.34 6.15; H37 -1.40 0.17 6.87; B(l) -0.15 -1.89 2.10; B(l) -1.51 -0.87 1.57; B(l) 1.35 -1.06 1.57; B(l) 1.51 0.74 1.54; B(l) -1.40 0.87 1.52; B(l) 0.11 1.83 1.87"}, "notes": ["So that value says nothing of the layer's effect, and isn't given."], "run_times": ["a search for a fragment's layers with the learned potential PET-MAD (142 atoms): 2,885 s on 16 vCPUs (AMD EPYC).", "anneals by molecular dynamics, and relaxations with a learned potential, and not DFT (142 atoms): 61 s on one shared H100.", "relaxations with a learned potential, and not DFT, 2 runs (142 to 179 atoms): 2 to 52 s each on one shared H100.", "rev-vdW-DF2 relaxation of a slab in our DFT code, 9 runs (142 to 179 atoms): 243 to 2,394 s each on 16 vCPUs (AMD EPYC, Intel Xeon).", "rev-vdW-DF2 single point on a slab in our DFT code, with a search for lower electronic states, 2 runs (142 atoms): 99 to 507 s each on 16 vCPUs (AMD EPYC).", "a search for a fragment's poses with the learned potential PET-MAD (179 atoms): 3,565 s on 16 vCPUs (AMD EPYC).", "a run of our DFT code that needed more memory, 3 runs (142 to 179 atoms): 270 to 473 s each on 16 vCPUs (AMD EPYC, Intel Xeon).", "rev-vdW-DF2 single point on a slab in our DFT code, with a search for lower electronic states, 3 runs (142 to 179 atoms): 519 to 800 s each on 32 vCPUs (Intel Xeon).", "r²SCAN+rVV10 single point on a slab in our DFT code, with a search for lower electronic states, 2 runs (142 to 179 atoms): 422 to 949 s each on 16 vCPUs (AMD EPYC, Intel Xeon).", "optB88-vdW single point on a slab in our DFT code, with a search for lower electronic states, 2 runs (142 to 179 atoms): 166 to 670 s each on 16 vCPUs (AMD EPYC, Intel Xeon).", "RPBE single point on a slab in our DFT code, with a search for lower electronic states, 2 runs (142 to 179 atoms): 125 to 144 s each on 16 vCPUs (AMD EPYC).", "rev-vdW-DF2 force constants of an adsorbate by finite differences in our DFT code, 7 runs (179 atoms): 1,451 to 2,650 s each on 16 vCPUs (AMD EPYC, Intel Xeon)."]}